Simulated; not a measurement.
{"formula": "YCu2ScO2Se2", "space_group": "P4mm", "property": "refractive index and optical absorption", "method": {"name": "r²SCAN by independent particles, moved to HSE06's gap, without excitons, local fields, phonons or spin–orbit coupling", "program": "dft", "known_error": "In our tests on 54 crystals with direct gaps over 1.2 eV, it missed the refractive index measured below the gap by 3% on average, while Abbe numbers were about a quarter too high, and absorption near the edge was often only half the measured."}, "notes": ["The onsets share the error of HSE06's gap. In our tests on 80 compounds of Cu or Ag, HSE06 missed the measured gap by 0.35 eV on average, and was usually too narrow.", "The remaining notes are on the crystal's structure and ground state.", "r²SCAN puts Cu's and Ag's filled d levels too high, so such a compound's gap is typically 0.6 to 1.1 eV too narrow, and can close."], "caution": "Some of these results are doubtful; see the notes after them.", "values": {"refractive_index_at_long_wavelengths": 2.71, "electronic_permittivity": 7.34, "refractive_index_at_589_nm": 2.99, "refractive_index_at_589_nm_by_polarisation": {"across c": 3.04, "along c": 2.88}, "birefringence_at_long_wavelengths": 0.07, "birefringence_at_589_nm": 0.161, "abbe_number": null, "onset_of_direct_absorption_at_1_per_μm_eV": 2.34, "onset_above_band_gap_eV": 0.15, "onset_of_direct_absorption_at_10_per_μm_eV": 2.86, "direct_absorption_at_589_nm_per_μm": 0, "efficiency_of_an_ideal_solar_cell_0.5_μm_thick_by_direct_absorption_percent": 14.1}, "structure": {"cell": {"a": 3.777, "c": 8.738}, "sites": [["Y", "1a", 0, 0, 0], ["Cu", "2c", 0.5, 0, 0.3764], ["Sc", "1b", 0.5, 0.5, 0.7583], ["O", "2c", 0.5, 0, 0.8634], ["Se", "1a", 0, 0, 0.5595], ["Se", "1b", 0.5, 0.5, 0.1841]], "relaxed_in": "r²SCAN", "starting_structure": "a calculated one from the Open Quantum Materials Database"}, "ground_state": {"method": "r²SCAN", "program": "dft", "energy_above_hull_meV_per_atom": 52, "magnetic_order": "none"}, "notes_on_the_results": {"notes": ["Every transition is moved up by 0.65 eV, which makes the least direct gap 2.30 eV, as in HSE06. The band gap in HSE06 is 2.19 eV, and without phonons nothing is absorbed between the two.", "The transition across r²SCAN's least direct gap, at Γ, is allowed: its Kane energy 2|p|²/m is 2.12 eV, as a mean over polarisations (3.2 across c and 0.00 along c). That is summed over the 2 transitions within about 0.03 eV of the lowest.", "Some polarisation reaches 1 per μm at 2.32 eV, and at 2.98 eV all of them do, a spread of 0.66 eV. By axis, it is first reached at 2.32 eV across c and 2.98 eV along c.", "Up to 9 eV, the mean ε₂, smoothed, has peaks of 6.4 at 3.9 eV, 9.3 at 4.6 eV and 11 at 6.6 eV.", "The mean index rises by 0.3228 from 656 to 486 nm, for an Abbe number of 6.2, which doesn't count, since the crystal absorbs at or near those wavelengths.", "Sunlight (AM1.5G) offers 10.9 mA/cm² above the band gap of 2.19 eV, of which a film 500 nm thick on a mirror, with no reflection at its front, absorbs 8.2 by direct transitions. With only the radiative loss of a perfect absorber with that gap, a film's efficiency would be 14.1%.", "Spin–orbit coupling, which is left out, narrows the band gap by 0.06 eV, and may move the onsets by as much."]}, "run_times": {"this_property": ["HSE06 single point with band energies (8 atoms, 147 k-points, bands at 4 k-points): 24 s on 16 vCPUs (AMD EPYC).", "r²SCAN single point with independent-particle optics, 2 runs (8 atoms, 128 k-points): 17 s (1 k-point for the optics, 23 empty bands) and 2.5 min (37 empty bands) on 4 vCPUs (AMD EPYC).", "Together these used 18 vCPU-minutes."]}}